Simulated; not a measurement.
{"formula": "Ba2LaFe3O9", "space_group": "P-3m1", "property": "surface energy and band edges", "of": {"face": "(0 1 -1 1)", "terminations": ["Fe3O6, with Ba2LaO3 at 1.96 Å beneath it as cut", "Ba2LaO3, with Fe3O6 at 1.96 Å beneath it as cut"]}, "method": {"name": "r²SCAN on a slab", "program": "dft"}, "notes": ["The slab's two sides differ, so its energy and stress are their means, and any pair of numbers is in the order of the terminations.", "The slab is bare and stoichiometric. A learned potential (PET-OMat) chose its cut.", "The remaining notes are on the crystal's structure and ground state.", "r²SCAN can choose the wrong magnetic order, or give one to a crystal that really has none."], "caution": "Some of these results are doubtful; see the notes after them.", "structure": {"cell": {"a": 5.555, "c": 6.801}, "sites": [["Ba", "2d", "1/3", "2/3", 0.3362], ["La", "1a", 0, 0, 0], ["Fe", "1b", 0, 0, 0.5], ["Fe", "2d", "1/3", "2/3", 0.8316], ["O", "3e", 0.5, 0, 0], ["O", "6i", 0.1647, 0.8353, 0.6808]], "relaxed_in": "r²SCAN", "starting_structure": "a calculated one from the Materials Project", "slab": {"atoms": 150, "thickness_A": 19.6, "surface_cell": {"a": 5.55, "b": 16.66, "gamma": 90.0}}}, "values": {"mean_surface_energy_J_per_m2": null, "ionisation_energy_eV": null, "electron_affinity_eV": null}, "ground_state": {"method": "r²SCAN", "program": "dft", "energy_above_hull_meV_per_atom": 22, "magnetic_order": "antiferromagnetic"}, "notes_on_the_results": {"notes": ["As cut, the slab has an electric field inside, from a polar cut or from charge that passes between its sides, and it wasn't relaxed. Another termination of this face needn't have one. Such a field tilts a slab's levels, and makes its energy depend on its thickness. So its figures are unreliable, and none is given as a value.", "The cut breaks 17.3 Ba–O (2.78 to 2.85 Å), 8.6 La–O (2.71 to 2.78 Å) and 6.5 Fe–O (1.91 to 2.04 Å) bonds per nm², for the two new faces together.", "In r²SCAN+U (U = 2.5 eV on Fe) the crystal has a gap of 0.16 eV. Here it's relaxed and cut without the U, which our slabs keep only for closed shells, or for magnets with a clear gap. The slab's d or f electrons may still have settled in other orbitals than the crystal's, which isn't checked directly.", "The remaining notes are on the crystal's structure and ground state.", "In its magnetic order, a distortion shifts atoms by up to 0.06 Å, which is averaged out in the structure that is given.", "Without a U, the gap in r²SCAN of a compound with moments on an open d shell can be several times too narrow."], "on_the_method": {"known_error": "None applies, since it gives no value."}}, "run_times": {"this_property": ["The learned potential PET-OMat, first guess at the structure, which DFT may not use (30 atoms): 14 s on 4 vCPUs (Intel Xeon).", "The learned potential PET-OMat, screening and relaxations of candidate slabs, 5 runs: from 2.5 min (at most 96 atoms, 1 face) to 10 min (at most 200 atoms, 7 faces) on 16 vCPUs (AMD EPYC), summing to 26 min.", "r²SCAN single point, 30 runs (spin-polarised): from 20 s (30 atoms, 108 k-points) to 30 min (120 atoms, 60 k-points, cell with vacuum) on 16 vCPUs, summing to 3.0 h.", "r²SCAN single point, 16 runs (spin-polarised, cell with vacuum): from 8.2 min (150 atoms, 40 k-points) to 33 min (180 atoms, 30 k-points) on 32 vCPUs, summing to 4.6 h.", "r²SCAN relaxation in a fixed cell, 11 runs (spin-polarised, cell with vacuum): from 4.0 min (90 atoms, 8 k-points, 8 steps) to 15 min (90 atoms, 21 k-points, 10 steps) on 16 vCPUs (AMD EPYC), summing to 93 min.", "r²SCAN relaxation in a fixed cell, 7 runs (spin-polarised, cell with vacuum): from 7.3 min (120 atoms, 14 k-points, 6 steps) to 32 min (180 atoms, 14 k-points, 9 steps) on 32 vCPUs, summing to 2.1 h.", "HSE06 single point with band energies (30 atoms, 36 k-points, bands at 2 k-points, spin-polarised): 2.5 min on 16 vCPUs (AMD EPYC).", "PBEsol+U single point (30 atoms, 9 k-points, spin-polarised): 13 s on 4 vCPUs (Intel Xeon).", "HSE06 single point, 4 runs (spin-polarised): from 49 s (30 atoms, 36 k-points) to 35 min (90 atoms, 8 k-points, cell with vacuum) on 16 vCPUs (AMD EPYC), summing to 82 min.", "HSE06 single point, 3 runs (90 atoms, 8 k-points, spin-polarised, cell with vacuum): 17 to 27 min each on 32 vCPUs (Intel Xeon), summing to 68 min.", "r²SCAN single point with band energies (30 atoms, 36 k-points, bands at 1 k-point, spin-polarised): 24 s on 4 vCPUs (AMD EPYC).", "r²SCAN single point with band energies (150 atoms, 40 k-points, bands at 18 k-points, spin-polarised, cell with vacuum): 9.4 min on 32 vCPUs (AMD EPYC).", "r²SCAN single point with band energies (30 atoms, 81 k-points, bands at 1 k-point, spin-polarised): 16 s on 16 vCPUs (AMD EPYC).", "Together these used 359 vCPU-hours.", "These runs were for 9 cuts of its faces together."]}}